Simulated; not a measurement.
{"formula": "Na2Zn3F8", "space_group": "C2/m", "property": "band gap", "method": {"name": "HSE06, without phonons or spin–orbit coupling, but for the values that name the coupling", "program": "dft"}, "notes": ["Coordinates of k are in the reciprocal axes of the conventional cell."], "structure": {"cell": {"a": 11.067, "b": 6.196, "c": 5.209, "beta": 110.38}, "sites": [["Na", "4i", 0.277, 0, 0.8441], ["Zn", "2a", 0, 0, 0], ["Zn", "4h", 0, 0.2622, 0.5], ["F", "4i", 0.1023, 0, 0.4154], ["F", "4i", 0.3926, 0, 0.5638], ["F", "8j", 0.1085, 0.2221, 0.8969]], "relaxed_in": "r²SCAN", "starting_structure": "a calculated one from the Alexandria database"}, "values": {"band_gap_eV": 6.73, "gap_type": "indirect", "valence_top_at": "zone-boundary point k = (0, 0, 0.5)", "conduction_bottom_at": "Γ", "least_direct_gap_eV": 6.89, "least_direct_gap_at": "Γ", "band_gap_with_spin_orbit_eV": 6.73}, "ground_state": {"method": "r²SCAN", "program": "dft", "energy_above_hull_meV_per_atom": 20, "band_gap_eV": 4.98, "magnetic_order": "none"}, "notes_on_the_results": {"notes": ["Spin–orbit coupling doesn't change the gap in r²SCAN on this structure, and so is taken not to change HSE06's."], "on_the_method": {"known_error": "In our tests on 19 halides to which it gave over 6 eV, HSE06 was 2 eV narrower than the measured gap on average."}}, "run_times": {"this_property": ["HSE06 single point with band energies (13 atoms, 32 k-points, bands at 3 k-points): 10 s on 16 vCPUs (AMD EPYC).", "r²SCAN+SOC single point with band energies (13 atoms, 60 k-points, with a search for the band edges over many further k-points): 13 s on 16 vCPUs (Intel Xeon).", "Together these used 6.1 vCPU-minutes.", "Of these, the runs added for a study of the band edges with spin–orbit coupling (methods run: r²SCAN+SOC) used 3.5 vCPU-minutes.", "A calculation may also rest on runs that weren't added for it."]}}